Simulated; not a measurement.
{"formula": "Ca3NbPd12", "space_group": "P4/mmm", "property": "plasma frequency and Fermi velocity", "method": {"name": "r²SCAN", "program": "The DFT code and BoltzTraP2 26.3.1", "known_error": "In our tests on 28 metals, its plasma frequencies missed the measured ones by 13% in the median and were mostly too high, most of all in the magnets Fe and FeSn, at 1.7 and 2.6 times the measured."}, "notes": ["BoltzTraP2 interpolated the bands from 1309 irreducible k-points. The sums over the Fermi surface are at 300 K, without spin–orbit coupling. The plasma frequency is Drude's, unscreened. All electrons are taken to have one mean free path λ, which isn't calculated. Correlations that make electrons heavier are left out."], "structure": {"cell": {"a": 4.022, "c": 16.429}, "sites": [["Ca", "1a", 0, 0, 0], ["Ca", "2g", 0, 0, 0.2535], ["Nb", "1b", 0, 0, 0.5], ["Pd", "1c", 0.5, 0.5, 0], ["Pd", "1d", 0.5, 0.5, 0.5], ["Pd", "2h", 0.5, 0.5, 0.2578], ["Pd", "4i", 0, 0.5, 0.1285], ["Pd", "4i", 0, 0.5, 0.3873]], "relaxed_in": "r²SCAN", "starting_structure": "a calculated one from the Alexandria database"}, "values": {"plasma_frequency_eV": 3.06, "rms_fermi_velocity_1e5_m_per_s": 3.5, "resistivity_times_mean_free_path_1e-16_ohm_m2": 21.7, "lowest_plasma_frequency_eV": 3.05, "highest_plasma_frequency_eV": 3.1, "resistivity_times_mean_free_path_along_best_axis_1e-16_ohm_m2": 20.8, "resistivity_times_mean_free_path_along_worst_axis_1e-16_ohm_m2": 23.8}, "ground_state": {"method": "r²SCAN", "program": "dft", "energy_above_hull_meV_per_atom": 34, "magnetic_order": "none"}, "notes_on_the_results": {"notes": ["The plasma frequency is 3.05 eV in the ab plane and 3.10 along c, with a root mean square of 3.06. On their own k-mesh, these sums have 0.49 states per eV and atom at the Fermi level.", "The resistivity times λ is 20.8 × 10⁻¹⁶ Ω m² in the ab plane and 23.8 along c, with a harmonic mean of 21.7."]}, "run_times": {"this_property": ["r²SCAN single point with band energies, 11 runs (16 atoms, 196 k-points): from 9 s (bands at 40 k-points) to 53 s (bands at 540 k-points) on 16 vCPUs (AMD EPYC), summing to 5.8 min.", "BoltzTraP2, band interpolation and Boltzmann transport, 5 runs (16 atoms): from 4 s (12 bands, 40 irreducible k-points) to 18 s (12 bands, 1,309 irreducible k-points) on 4 vCPUs (AMD EPYC), summing to 42 s.", "Together these used 95 vCPU-minutes."]}}